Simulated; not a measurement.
{"material": "amorphous In₉Se₉₁", "nominal_atomic_percent": {"In": 9.0, "Se": 91.0}, "how_its_cells_were_made": "A learned potential (a NEP) cooled 6 melts of about 100 atoms (starting temperature 1200 K) at 0.7 K/ps, under 0.3 GPa, and another, PET-MAD, annealed them. VASP, in r²SCAN+rVV10 without spin, then relaxed each glass's atoms and volume at 0 K. The melts were cooled under a load, which was chosen to bring six trial glasses near their measured densities. So fast a quench leaves more disorder than a real glass has, and the composition may really crystallise or unmix.", "cell": "Number 4 of 6. One cell's values scatter about the glass's.", "atoms_in_the_cell": {"In": 8, "Se": 90}, "structure": {"method": "A learned potential's quench, last relaxed in r²SCAN+rVV10 by our DFT code.", "cubic_cell_side_angstrom": 14.401, "positions_angstrom": {"In": [[5.97, 0.36, 9.69], [8.54, 2.88, 10.15], [5.09, 10.92, 10.66], [1.9, 10.42, 9.69], [2.26, 4.56, 11.19], [7.3, 6.05, 9.53], [11.21, 5.35, 9.67], [9.64, 4.51, 13.22]], "Se": [[9.1, 11.39, 1.07], [4.78, 0.04, 4.52], [3.05, 3.11, 2.48], [10.96, 14.18, 12.96], [10.43, 7.27, 12.96], [9.03, 8.0, 6.85], [14.39, 7.36, 11.38], [1.61, 6.74, 9.63], [1.15, 8.56, 2.45], [0.88, 13.66, 6.01], [13.04, 6.67, 3.07], [11.85, 10.56, 12.83], [9.97, 12.72, 4.57], [9.65, 3.34, 5.35], [12.79, 0.77, 9.17], [7.62, 0.84, 11.88], [7.1, 10.13, 4.25], [7.73, 6.91, 0.74], [5.33, 10.32, 13.13], [7.52, 8.56, 10.25], [10.12, 2.17, 3.37], [3.81, 11.28, 2.75], [12.19, 10.21, 2.23], [0.09, 3.95, 13.9], [0.47, 14.07, 8.36], [7.7, 9.48, 8.08], [6.52, 13.56, 5.85], [10.97, 3.24, 11.26], [10.14, 5.57, 4.79], [5.72, 12.51, 13.9], [8.45, 2.34, 0.09], [3.11, 12.77, 10.28], [11.11, 8.56, 7.83], [13.35, 13.85, 1.34], [13.31, 10.03, 0.17], [9.2, 12.09, 10.62], [2.14, 6.4, 2.62], [0.38, 9.99, 6.3], [7.07, 12.29, 9.5], [6.1, 11.08, 2.27], [5.85, 1.78, 13.13], [4.65, 7.91, 4.76], [1.32, 10.65, 12.21], [0.59, 3.37, 5.41], [4.77, 7.53, 11.44], [10.93, 7.89, 10.16], [8.45, 8.41, 13.37], [0.15, 6.22, 7.83], [11.27, 8.06, 2.37], [7.3, 1.83, 8.14], [14.18, 1.82, 3.87], [12.92, 5.74, 14.1], [4.1, 1.46, 11.42], [5.92, 11.29, 5.91], [2.44, 5.33, 13.7], [8.51, 3.48, 2.14], [8.1, 12.68, 13.79], [2.44, 2.31, 6.47], [0.14, 3.16, 11.67], [5.77, 0.76, 2.51], [4.32, 3.5, 10.05], [13.3, 4.38, 8.44], [6.56, 6.42, 4.92], [2.67, 9.86, 1.24], [11.24, 4.63, 0.91], [2.04, 11.66, 6.19], [1.83, 1.81, 8.63], [12.5, 12.68, 12.03], [2.75, 14.21, 1.05], [5.76, 4.71, 6.26], [4.26, 13.33, 8.25], [4.07, 9.28, 8.93], [12.26, 1.07, 0.09], [4.87, 6.04, 13.28], [12.29, 12.96, 4.84], [12.35, 6.23, 5.27], [9.14, 4.8, 8.2], [14.02, 10.41, 8.47], [2.81, 2.12, 0.38], [5.06, 5.85, 8.22], [12.38, 0.92, 5.18], [10.5, 12.12, 8.67], [7.39, 4.69, 11.74], [5.44, 3.08, 2.67], [2.84, 6.46, 4.87], [9.39, 13.38, 2.43], [0.87, 13.4, 14.38], [5.45, 7.27, 0.88], [1.51, 8.37, 12.79], [10.86, 14.4, 8.17]]}}, "density": {"method": "The volume that VASP's r²SCAN+rVV10 gave after the learned potential's quench.", "known_error": "It was about 4% under the measured density in 32 chalcogenide glasses and films.", "g_per_cm3": 4.46}, "thermal_conductivity": {"method": "Calculated by the harmonic theory of Allen and Feldman, in r²SCAN+rVV10 without spin, by our plane-wave PAW DFT code. That relaxed the cell's atoms again at its volume, to 0.003 eV/Å, and found its force constants by perturbation theory, at 300 eV and Γ. They were interpolated to 4×4×4 wavevectors. The long-ranged forces of the Born charges are left out in this cell, where the filled and empty levels at that k-point, which may be a defect's, lie within 0.5 eV, and the levels there are smeared by 0.05 eV. A mode's diffusivity sums its couplings to the others by the heat flux, and we gave that sum's delta function a Gaussian's standard deviation of 0.35 meV, which is four spacings of the lower half of the modes. The modes have Bose–Einstein statistics, and the structure is frozen at every temperature. Anharmonicity, the long free paths of sound waves, any electrons' heat and a film's interfaces are left out.", "known_error": "It usually reads low, and it failed its check on changes. For about 35 chalcogenide glasses and films at room temperature, it gave a median of about 0.75 of the measured value, and 0.6 to 1.15 for eight in ten. Most bulk selenides read about 0.7, as did Ge₂Sb₂Te₅, the best-measured film, while one laboratory's films and two Te-rich glasses mostly read high. It followed the changes among bulk Ge–Ga–Se glasses, but among like tellurides it did worse than assuming none. Other temperatures are unchecked, and many such glasses soften or crystallise below 600 K.", "cautions": ["Some of these results are doubtful; see the notes after them."], "at_300_k_w_per_m_k": 0.126, "along_x_y_and_z_at_300_k_w_per_m_k": [0.148, 0.116, 0.113], "by_temperature_w_per_m_k": {"100 K": 0.116, "150 K": 0.122, "200 K": 0.124, "250 K": 0.125, "300 K": 0.126, "400 K": 0.126, "500 K": 0.127, "600 K": 0.127}, "notes_on_the_results": {"cautions": ["In this cell, some interpolated modes away from Γ are imaginary, and are left out."]}}, "run_times": ["r²SCAN+rVV10 relaxation, perturbation theory and Allen–Feldman sums in our DFT code (98 atoms): 890 s on 16 vCPUs (AMD EPYC)."]}